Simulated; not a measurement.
{"formula": "GdCo2In", "space_group": "Pmma", "property": "magnetic ground state among collinear orders", "method": {"name": "r²SCAN", "program": "dft", "known_error": "On metals of V to Ni other than oxides and halides in our tests, it told rightly whether a magnet has a net moment or is an antiferromagnet in 82 of 96, made strong magnets' net moments 14% too large on average, and gave moments to 13 of 22 that have no magnetic order. Its competing phases and elements may have used one too. Put on one zero, their energies agreed within 0.13 meV per atom in nine of ten, but about one magnetic run in fifty ended in another state."}, "notes": ["The moments are spins alone, and a site's is that within a sphere whose radius is about 0.4 of its atom's shortest bond.", "A label such as Co1 counts that element's sites, in the structure's order.", "r²SCAN puts the magnetic metals Cr, Fe and Co too low in energy beside many of their compounds, so one that has been made can seem unstable, most of all where that element is among its competing phases.", "r²SCAN can give a metal moments that are too large, or that the real one lacks, and can choose the wrong order."], "caution": "Some of these results are doubtful; see the notes after them.", "structure": {"cell": {"a": 5.023, "b": 4, "c": 7.334}, "sites": [["Gd", "2e", 0.25, 0, 0.2902], ["Co", "2b", 0, 0.5, 0], ["Co", "2e", 0.25, 0, 0.9185], ["In", "2f", 0.25, 0.5, 0.6503]], "relaxed_in": "r²SCAN", "starting_structure": "a calculated one from the Open Quantum Materials Database"}, "values": {"magnetic_order": "antiferromagnetic", "kind_of_order_is_decided_in_this_method": true, "net_moment_μB_per_formula_unit": 0.0, "site_moments_μB": {"Gd": [7.15, -7.15], "Co1": [1.92, -1.92], "Co2": [1.75, -1.75]}, "list_of_orders": [{"order": "the ground state's order (spins opposed in none of the Co1–Co2 pairs at 2.43 Å, all of the Co2–Co2 pairs at 6.70 Å, all of the Gd–Gd pairs at 3.89 Å and all of the Co2–Gd pairs at 2.74 Å)", "energy_meV_per_magnetic_atom": -28}, {"order": "Co opposed to Gd (spins opposed in none of the Co1–Co2 pairs at 2.43 Å, none of the Co2–Co2 pairs at 6.70 Å, none of the Gd–Gd pairs at 3.89 Å and all of the Co2–Gd pairs at 2.74 Å)", "energy_meV_per_magnetic_atom": -21}, {"order": "spins opposed in none of the Co1–Co2 pairs at 2.43 Å, none of the Co2–Co2 pairs at 6.70 Å, all of the Gd–Gd pairs at 3.89 Å and half of the Co2–Gd pairs at 2.74 Å", "energy_meV_per_magnetic_atom": -3.0}, {"order": "parallel spins", "energy_meV_per_magnetic_atom": 0}, {"order": "spins opposed in all of the Co1–Co2 pairs at 2.43 Å, none of the Co2–Co2 pairs at 6.70 Å, none of the Gd–Gd pairs at 3.89 Å and none of the Co2–Gd pairs at 2.74 Å (0.9 to 1.6 μB on Co)", "energy_meV_per_magnetic_atom": 182}]}, "ground_state": {"method": "r²SCAN", "program": "dft", "energy_above_hull_meV_per_atom": 38}, "notes_on_the_results": {"notes": ["By their coarse meshes of k-points, the list's energies can be several meV off.", "Co spins are parallel out to 6.62 Å, and opposed in all of the Co2–Co2 pairs at 6.63 Å and in none of the Co1–Co2 pairs at 7.11 Å. Gd spins are opposed in all of the Gd–Gd pairs at 3.97 Å and in none at 4.00 Å. The spins form alternating (001) layers, 2.1 to 3.1 Å apart.", "This is the lowest state found from 42 collinear starts. The list's distances and energies, per Gd or Co atom, are from rougher runs with fewer k-points, on the structure relaxed from parallel spins. With the two compared states relaxed and with the full k-points, this state lies 31 meV per Gd or Co atom below parallel spins. The list leaves out further states, from +16.0 up."]}}